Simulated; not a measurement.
{"film": "amorphous In–Y oxide (In:Y = 5:1)", "defect": "an oxygen vacancy", "series": "Oxygen vacancies in amorphous In–Y oxide (In:Y = 5:1), from site to site", "method": "Plane-wave PAW DFT in our DFT code, at the one k-point (¼, ¼, ¼) and at the film's own fixed lattice. r²SCAN found the structures, with the middle of a smooth cutoff at 330 eV in the searches and then at 540 eV. HSE06, DD-PBE0 and HISS are single points at those structures, at 510 eV. DD-PBE0 has 1/ε∞ = 0.248 of exact exchange, by the film's calculated ε∞, and HISS is a double range-separated hybrid. An even number of electrons was relaxed without spin, and then tested for a lower magnetic state in r²SCAN, but in the hybrids only at saddles with a narrow gap. \"HSE06, relaxed\" is no single point, but has each structure converged again in HSE06. At each charge DFT relaxed starting structures about the site, and for a full shell that stayed there a learned potential proposed more. The lowest form at the site was taken, which needn't be the lowest in the cell. Where hops were searched, it then settled, step by step, into any lower minimum that it reaches with its electrons kept, either over less than 0.2 eV or, if that minimum is no hop away, by a way no higher than its lowest hop. Values are for the settled form unless they say otherwise. A vacancy lies at that O site of the perfect film which is left over when all O are matched to those by the least movement, so it can move while trapped electrons stay on some of the same metals. An ionised one often settles at another site, and its main level then includes that move. Annealing, which wasn't done, would let an ionised one find lower sites and the glass close up further about it, and so raise its levels. Where no other start held two electrons, some moved metals or an O by 1 to 3 Å to make room for them, and how fast such a form arises is unknown. A formation energy has the Fermi level at the conduction edge, counts O from ½O₂ and H from ½H₂ at rest, and has Kumagai and Oba's correction for a charge's images. A level (q/q′) is the Fermi level at which those charges tie. Levels are counted from the same method's conduction edge in the perfect cell, with its atoms at rest, so a negative one is in the gap and a positive one in the band. That edge is at Γ, from a 2×2×2 mesh. Electrons that spread over more than a quarter of the atoms are the band's, and give no value. Atoms' shares and charges, lengths and harmonic wavenumbers are r²SCAN's. A free energy adds the ideal gas and three modes for each atom that comes or goes, and no other change in the film's vibrations or edges. To see whether the glass itself had relaxed, each full shell's form was undone, with any missing O put back in the best of up to 25 holes. A form one hop away wasn't, and may include such a gain. It's the end of one of the lowest few hops, and others may end lower. A metal counts as bonded to O and to H within 2.65 and 2.45 Å for In and 2.95 and 2.7 Å for Y. A bond to O is broken or made if it passes that by 0.15 Å on both sides. Coordinates are in Å from the O, the vacant site, the H or the middle of two H.", "film's_making": "The film is modelled by 6 cubic and periodic cells of 150 atoms, with no surface and no hydrogen of their own. They're fully oxidised (In at +3, Y at +3), so no cation dopes them, and they have no carriers. A learned potential cooled each from a melt, at 30 K/ps from 1,900 to 700 K, at no pressure. Its cations began mixed at random, and cells so small can't show whether they would separate. 2 more of this film's cells were dropped for beginning to crystallise. r²SCAN relaxed the cells to zero pressure, though a cube keeps a shear stress, mostly of 1 to 2 GPa, and aged them: it put a vacancy (neutral, and +2) or a proton at each O, or a hydride beside each metal atom, relaxed, undid that and relaxed again, and kept forms that were over 0.04 eV lower with no O–O or metal–metal bond. A wider search can still find lower ones. A sputtered or ALD film isn't made so, and its structure may differ.", "known_errors": "A random sample of defects was repeated, across some tens of amorphous oxides of In or Sn with various other cations. At the same structures, 34 r²SCAN levels differed in VASP by 0.03 eV, and 70 formation energies by 0.05 (root mean squares; 2 and 4% of the gap). From each method's conduction edge, 136 levels lay on average 0.53 eV higher in r²SCAN than in the RPA with G₀W₀'s edge, and 0.38 higher in HSE06 (20 and 14% of G₀W₀'s gap). DD-PBE0's and HISS's differed from the RPA's by 2 and 4% of it (root mean squares), though their gaps are 19 and 23% wider. None of those was a one-electron level, or that of a hydroxyl's own search. The following tests are of the same methods in amorphous In–Ga–Zn oxides, and not in this film. At 34 sites r²SCAN's search was repeated with twice the effort and another seed. Of their 60 forms, 49 kept their energy within 0.05 eV. Seven came out lower, by up to 0.4 eV (about 30% of r²SCAN's gap), and four higher, by up to 0.75. Forms in five compositions were relaxed again in cells eight times as large, in r²SCAN at the lower cutoff and with no new search. Some bare vacancies then gave their electrons to the band, and fell by 0.4 to 1.5 eV (30% of r²SCAN's gap or more), so the small cell can hold forms that a film wouldn't. They were all three neutral ones whose filled level lay within 0.3 eV of the conduction edge, three of 13 from there to 0.7, and seven of nine at +1 within 0.6, but none of 13 deeper forms. With electrons kept at the defect, 39 levels moved by 0.05 eV (root mean square; 4% of that gap), and 81 formation energies by 0.06, but 20 others, in which more than five atoms move over 0.5 Å, by 0.18 (15%). Where the ionised vacancy barely stays at its site, how far it settles depends on the search. ", "lab_check": "Nothing that this method gives for defects in this film has been checked against measurements. Against six measured amorphous oxides with Sn or Mg, HSE06's gaps were on average 31% too narrow, and HISS's and DD-PBE0's 12 and 15% off (root mean squares). What follows is of the same method in oxides of In, Ga and Zn alone. We found no measured thermodynamic level or formation energy of this defect in an amorphous film, so those and their trends with composition are unchecked. In crystalline ZnO, each method makes the vacancy deep, with no stable +1 charge, as is observed. Its filled level's depth there was 32% (1.0 eV) less than its absorption peak's energy in HSE06, which misses our bar of 0.8 eV, and 9 to 11% less in DD-PBE0 and HISS. With no bar set, 53 neutral vacancies' filled levels in amorphous InGaZnO₄ were compared with the mean optical depths of states in two sorts of transistor, which were put down to vacancies only by comparison with DFT. On average HSE06's were 17 and 31% too shallow, DD-PBE0's 36 and 13% too deep, and HISS's within 15%. HSE06's gap of amorphous InGaZnO₄ is 21% under measured ones, and DD-PBE0's and HISS's are 8 to 9% over.", "cell": {"atoms": "In50 Y10 O90", "side_Å": 12.6, "film's_density_g/cm³": 6.63}, "site": "cell 6, site 79 (In3Y), an O that was chosen at random, apart from its cell's others", "that_O_in_the_perfect_film": {"its_metals_(and_how_many_O_each_has)": "In at 2.10 Å (5 O), In at 2.13 Å (6 O), Y at 2.23 Å (6 O), In at 2.31 Å (6 O)", "Bader_charge_e": -1.33, "electron's_potential_energy_over_the_mean_at_O_eV": -0.24, "atoms_within_3.5_Å_xyz": "O 0.00 0.00 0.00; In -0.51 2.04 -0.07; In 0.79 0.11 1.97; Y -1.38 -1.36 -1.11; In 1.91 0.26 -1.27; O 0.58 -1.14 -2.33; O 2.56 0.69 0.77; O 1.42 2.41 -0.94; O 0.51 2.35 1.80; O -2.49 0.44 -1.74; O -1.18 0.19 2.96; O -0.78 -3.14 0.17; O -2.26 2.15 1.05; O -2.85 -1.34 0.98; O 2.17 -1.75 1.95"}, "cell's_gap_eV": {"r²SCAN": 1.46, "HSE06": 2.4, "DD-PBE0": 3.08, "HISS": 3.29, "HSE06, relaxed": 2.46}, "calculated_static_permittivity_in_the_correction": 16.1, "charges": [{"charge": "+2", "starting_structures": "29, of which 6 went to another place or bonding", "has_settled_at_another_O_site": {"its_metals_(and_how_many_O_each_has)": "In at 2.08 Å (6 O), In at 2.09 Å (5 O), Y at 2.35 Å (7 O), In at 2.48 Å (6 O)", "Bader_charge_e": -1.29, "electron's_potential_energy_over_the_mean_at_O_eV": 0.11}, "from_the_chosen_site_Å": 7.55, "film's_change": {"furthest_move": "O by 2.52 Å", "move_over_0.5_Å": "6 O and 1 In", "bonds_broken": "7 In–O and 3 Y–O", "bonds_made": "8 In–O and 2 Y–O"}, "atoms_within_3.5_Å_xyz": "O -1.50 0.35 0.90; In 0.54 -0.77 1.63; O 1.64 -1.36 0.01; In 1.40 -0.31 -1.78; O 0.99 1.45 1.80; In -2.13 -1.54 0.08; Y -0.65 2.54 0.55; O -1.71 -0.81 -1.91; O -0.39 2.36 -1.67; O 2.33 1.54 -1.26; O -0.70 -2.99 -0.57; In -1.56 0.96 -2.84", "formation_energy_eV": {"r²SCAN": 2.77, "HSE06": 2.79, "DD-PBE0": 3.42, "HISS": 3.72, "HSE06, relaxed": 2.87}, "of_which_the_images'_correction_in_r²SCAN_eV": 0.29, "formation_energy_at_the_chosen_site,_before_it_settles_eV": {"r²SCAN": 4.52, "HSE06": 4.6, "DD-PBE0": 5.23, "HISS": 5.74, "HSE06, relaxed": 4.64}}, {"charge": "+1", "starting_structures": "3", "trapped_electrons": {"of_the_highest_filled_level": "In with 5 O has 19% (and gains 0.36 e), In with 5 O has 14% (and gains 0.27 e)", "closest_of_those_metals": "In–In at 3.07 Å, against 3.10 in the perfect film"}, "film's_change": {"furthest_move": "O by 0.28 Å"}, "trapped_electrons'_Kohn–Sham_level_eV": {"r²SCAN": -0.67, "HSE06": -1.14, "DD-PBE0": -1.78, "HISS": -1.66, "HSE06, relaxed": -1.14}, "formation_energy_eV": {"r²SCAN": 4.29, "HSE06": 4.26, "DD-PBE0": 4.59, "HISS": 5.07, "HSE06, relaxed": 4.3}, "of_which_the_images'_correction_in_r²SCAN_eV": 0.1}, {"charge": "0", "starting_structures": "31", "trapped_electrons": {"of_the_highest_filled_level": "In with 4 O has 20% (and gains 0.69 e), In with 5 O has 13% (and gains 0.41 e)", "closest_of_those_metals": "In–In at 2.87 Å, against 3.10 in the perfect film"}, "film's_change": {"furthest_move": "In by 0.32 Å"}, "atoms_within_3.5_Å_xyz": "In -0.58 1.72 -0.09; In 0.68 0.09 1.91; Y -1.44 -1.40 -1.14; In 2.01 0.32 -1.35; O 0.54 -1.04 -2.17; O 2.48 0.65 0.74; O 1.43 2.39 -0.96; O 0.48 2.37 1.79; O -2.49 0.44 -1.67; O -0.81 -3.11 0.18; O -1.25 0.16 2.99; O -2.29 2.13 1.08; O -2.88 -1.32 0.99; O 2.14 -1.77 1.94", "trapped_electrons'_Kohn–Sham_level_eV": {"r²SCAN": -0.51, "HSE06": -0.97, "DD-PBE0": -1.61, "HISS": -1.41, "HSE06, relaxed": -1.04}, "formation_energy_eV": {"r²SCAN": 4.06, "HSE06": 3.84, "DD-PBE0": 3.86, "HISS": 4.33, "HSE06, relaxed": 3.84}, "a_lower_form_one_hop_away": {"hop": "the vacancy moves", "barrier_in_r²SCAN_eV": 0.49, "formation_energy_eV": {"r²SCAN": 3.19, "HSE06": 2.86, "DD-PBE0": 2.89, "HISS": 3.23, "HSE06, relaxed": 2.8}}}], "level_(+2/0)_from_the_conduction_edge_eV": {"r²SCAN": 0.65, "HSE06": 0.52, "DD-PBE0": 0.22, "HISS": 0.3, "HSE06, relaxed": 0.48}, "that_level_with_the_lower_forms_one_hop_away_eV": {"r²SCAN": 0.21, "HSE06": 0.03, "DD-PBE0": -0.27, "HISS": -0.25, "HSE06, relaxed": -0.03}, "stable_charge_at_the_conduction_edge,_before_any_hop": {"r²SCAN": "+2", "HSE06": "+2", "DD-PBE0": "+2", "HISS": "+2", "HSE06, relaxed": "+2"}, "those_methods_agree_on_it": true, "levels_with_every_charge_at_the_chosen_site_eV": {"(+2/0)": {"r²SCAN": -0.23, "HSE06": -0.38, "DD-PBE0": -0.69, "HISS": -0.71, "HSE06, relaxed": -0.4}, "(+2/+1)": {"r²SCAN": -0.23, "HSE06": -0.34, "DD-PBE0": -0.64, "HISS": -0.66, "HSE06, relaxed": -0.34}, "(+1/0)": {"r²SCAN": -0.23, "HSE06": -0.43, "DD-PBE0": -0.73, "HISS": -0.75, "HSE06, relaxed": -0.46}}, "correlation_energy_U_there,_the_second_electron's_level_less_the_first's_eV": {"r²SCAN": 0.0, "HSE06": -0.09, "DD-PBE0": -0.09, "HISS": -0.09, "HSE06, relaxed": -0.13}, "notes": ["In DD-PBE0, HISS and relaxed HSE06, the other charge is the stable one after that hop."], "note_on_the_runs": "A run of rough relaxations has up to four, with the time of all and the steps of the longest.", "run_times": ["rough r²SCAN relaxations of a search, in our DFT code, 29 runs (149 to 150 atoms): 43 to 2,892 s each on 4 vCPUs (AMD EPYC, AMD EPYC 9755, Intel Xeon).", "relaxations with a learned potential, and not DFT, 2 runs (149 atoms): 8 to 10 s each on one shared H100.", "r²SCAN relaxation and single point, in our DFT code, 5 runs (149 to 150 atoms): 193 to 869 s each on 8 vCPUs (AMD EPYC, Intel Xeon, Intel Xeon 6975P-C).", "single points in HSE06, DD-PBE0, HISS, with the search for lower states, in our DFT code, 5 runs (149 to 150 atoms): 38 to 79 s each on one H100.", "HSE06 relaxation and single point, in our DFT code, 5 runs (149 to 150 atoms): 20 to 42 s each on one H100.", "the molecule O₂ in each method, in our DFT code (2 atoms): 44 s on one H200.", "r²SCAN force constants by finite differences, in our DFT code (150 atoms): 202 s on 8 vCPUs (AMD EPYC).", "single points in r²SCAN, HSE06, DD-PBE0, HISS, with the search for lower states, in our DFT code (150 atoms): 109 s on one H100.", "single points in HSE06, with the search for lower states, in our DFT code (150 atoms): 33 s on one H100."]}